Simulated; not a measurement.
{"title": "H₂S(g) → SH* + H*, at the two atoms of one dimer (bare Si and bare Si) on otherwise Cl-covered Si(001)-2×1", "sort": "dissociative adsorption", "process": "epitaxy on Si from the vapour, or its doping, pretreatment or contamination", "equation": "H₂S(g) → SH* + H*", "surface": "Cl-covered Si(001)-2×1: rows of dimers, eight to a cell. Each dangling bond bears Cl, except at the reacting site. The site is the two atoms of one dimer (Si and Si), which are bare. What it costs to uncover a site isn't counted. In the equation, * marks a group on the surface.", "molecules": ["hydrogen sulfide"], "series": [{"series": "dissociative adsorption, as the reaction changes (crystal: Si; face: (001)-2×1; cover of the other sites: Cl; at the two atoms of one dimer (bare Si and bare Si))", "what_changes": "the reaction", "here": "H₂S(g) → SH* + H*"}, {"series": "dissociative adsorption, as the cover of the other sites changes (reaction: H₂S(g) → SH* + H*; crystal: Si; face: (001)-2×1; at the two atoms of one dimer (bare Si and bare Si))", "what_changes": "the cover of the other sites", "here": "Cl"}], "method": {"slab": "The slab has 7 atomic layers, and was built at the bulk's r²SCAN+rVV10 lattice constants. Its lowest two layers are held, as is the underside's ending of H. The top's reconstruction and cover were chosen, and weren't tested against others. For this record DFT relaxed all but the 64 held atoms of the slab's 158 (Si₁₁₂H₃₂Cl₁₄), in a periodic cell of 15.37 by 15.37 Å at 90° (2.36 nm²) that is 25 Å high.", "dft": "Plane-wave PAW DFT in our DFT code, with a cutoff of 510 eV (around which the plane waves fade out), the single k-point (0.25, 0.25), Gaussian smearing of 0.02 eV and a dipole correction. Each gas is one molecule in a box, at the same cutoff. Structures were converged on r²SCAN+rVV10's own forces, to 0.03 eV/Å unless a doubt says otherwise, by our optimiser, in which a learned potential only chooses the next point. Each energy is then a single point with a search for lower electronic states, magnetic ones included. The values in HSE06-D3(BJ), rev-vdW-DF2 and RPBE are such single points on r²SCAN+rVV10's structures, and not those methods' own minima or saddles. RPBE has no dispersion term, so can put a state that dispersion binds, as it does a large adsorbed molecule, far too high.", "search": "Paths were searched with the potential PET-MAD (PET-MAD-S 1.6, learned from r²SCAN without spin), with D3(BJ) added. From 2 choices of reacting atoms it relaxed 102 poses with the bonds half made, tried to climb from 8 of them to saddles, and drove the bonds from 10 other starts, and found 14 paths, repeats included. 2 of the lowest paths were then tried in DFT. The record gives one that runs downhill from the gas if there is one, and otherwise the lowest, preferring those without side reactions. Each saddle has a negative curvature in DFT, and was followed down on both sides. A lower path, or another reaction altogether, may exist. Any barrier between the gas and the path's start wasn't searched for in DFT.", "clusters": "A value “on a cluster” is the slab's in HSE06-D3(BJ), plus the named method's less HSE06-D3(BJ)'s on H14SSi9, which is cut from each structure around the reacting atoms, with H on its 12 cut bonds. A gas is its own cluster. Those runs are our DFT code's, all-electron and scalar-relativistic, with the functionals in x2c-TZVPPall with added diffuse functions, and with no counterpoise correction. CCSD(T) is on restricted Hartree–Fock orbitals, with a frozen core and frozen natural orbitals, in x2c-TZVPPall, and MP2 adds the step to x2c-QZVPPall with diffuse functions, without extrapolating. Whatever the cluster leaves out, such as most of a molecule's binding by dispersion, stays the hybrid's. As a test of the cut, the change from r²SCAN+rVV10 to HSE06-D3(BJ) in the barrier differs by 0.01 eV between cluster and slab, or 2% of that value.", "zero_point_terms": "They are harmonic, from the vibrations of 9 atoms at and around the reacting bonds, with all the others held. Each is for r²SCAN+rVV10's own states, and needn't suit a method whose value is between others.", "warnings": "The optimiser's points go through the program's interface for dynamics, which can warn of a trajectory's energy whenever the search jumps to an unrelated structure. A real change of electronic state at a given structure shows against its single point, and is then listed as a doubt."}, "known_errors": ["This sort of step missed our check against measurements. Against 3 measured activation energies of hydrides' and HCl's sticking on Si(001) and Ge(001), with zero-point terms added and the lowest of our mechanisms for each, r²SCAN+rVV10 was off by 0.33 eV on average (98% of their mean size), and too low in each. On the same structures the error was 0.26 eV (77%) in HSE06-D3(BJ), 0.21 eV (62%) in rev-vdW-DF2, 0.19 eV (57%) in RPBE. An apparent activation energy of sticking is only a rough measure of the saddle's energy from the gas.", "In 94 random steps of this kind, a second search with two to four times the tries found a path more than 0.1 eV lower, or one with no barrier, in 6, where barriers averaged 1.0 eV. Six slower ones hadn't ended, and neither search can find a mechanism that wasn't among its routes.", "On our structures, mostly of non-metals, VASP's single points repeated 133 of r²SCAN+rVV10's barriers to 0.008 eV on average (1% of their mean size), and 159 reaction energies to 0.012 eV (1%). A finer k-mesh moved such values by under 0.01 eV on average (under 1%), and by 0.17 eV at most.", "Energies are electronic ones, extrapolated to no smearing, with no zero-point, thermal or entropy terms and no spin–orbit coupling. They hold for this slab and coverage, and the slab's size wasn't varied for this case."], "reacting_bonds": {"site_and_mechanism": "SH goes to a surface Si atom and H to the other", "bonds_to_form": ["S159–Si11", "H160–Si12"], "bonds_to_break": ["S159–H160"]}, "outcome": "One saddle was found on the path.", "values": [{"quantity": "barrier", "definition": "The energy of the saddle less that of the adsorbed complex. The path itself starts 0.06 eV above the latter, and no barrier between those two was calculated.", "eV": {"r²SCAN+rVV10": 0.23, "CCSD(T) on a cluster": 0.4, "HSE06-D3(BJ)": 0.27, "rev-vdW-DF2": 0.25, "RPBE": 0.21, "ωB97M-V on a cluster": 0.46}, "agreement": "The slab's 3 methods with dispersion span 0.04 eV, or 17% of r²SCAN+rVV10's value.", "zero_point_term_to_add_eV": {"r²SCAN+rVV10": -0.09}}, {"quantity": "saddle's energy from the gas", "definition": "The energy of the saddle less that of the reactants apart. It's negative where the saddle lies below the gas's level.", "eV": {"r²SCAN+rVV10": -0.94, "CCSD(T) on a cluster": -0.73, "HSE06-D3(BJ)": -1.01, "rev-vdW-DF2": -0.89, "RPBE": -0.4, "ωB97M-V on a cluster": -0.77}, "agreement": "The slab's 3 methods with dispersion agree on the sign, and span 0.12 eV, or 13% of r²SCAN+rVV10's value. RPBE, without dispersion, has the same sign as r²SCAN+rVV10.", "zero_point_term_to_add_eV": {"r²SCAN+rVV10": 0.0}}, {"quantity": "reverse barrier", "definition": "The energy of the saddle less that of the path's end.", "eV": {"r²SCAN+rVV10": 1.86, "CCSD(T) on a cluster": 2.03, "HSE06-D3(BJ)": 1.81, "rev-vdW-DF2": 1.68, "RPBE": 1.68, "ωB97M-V on a cluster": 2.08}, "agreement": "The slab's 3 methods with dispersion span 0.18 eV, or 10% of r²SCAN+rVV10's value.", "zero_point_term_to_add_eV": {"r²SCAN+rVV10": -0.07}}, {"quantity": "adsorption energy", "definition": "The energy of the adsorbed complex less that of the reactants apart. It's negative where the gas binds, before it reacts. Only places near the reacting sites were searched.", "eV": {"r²SCAN+rVV10": -1.17, "CCSD(T) on a cluster": -1.13, "HSE06-D3(BJ)": -1.28, "rev-vdW-DF2": -1.14, "RPBE": -0.61, "ωB97M-V on a cluster": -1.23}, "agreement": "The slab's 3 methods with dispersion agree on the sign, and span 0.14 eV, or 12% of r²SCAN+rVV10's value. RPBE, without dispersion, has the same sign as r²SCAN+rVV10.", "zero_point_term_to_add_eV": {"r²SCAN+rVV10": 0.1}}, {"quantity": "reaction energy", "definition": "The energy of the path's end less that of the reactants apart. It's negative where the step releases energy. The product is the minimum in which this path ends, and may not be the lowest.", "eV": {"r²SCAN+rVV10": -2.81, "CCSD(T) on a cluster": -2.77, "HSE06-D3(BJ)": -2.82, "rev-vdW-DF2": -2.56, "RPBE": -2.08, "ωB97M-V on a cluster": -2.85}, "agreement": "The slab's 3 methods with dispersion agree on the sign, and span 0.26 eV, or 9% of r²SCAN+rVV10's value. RPBE, without dispersion, has the same sign as r²SCAN+rVV10.", "zero_point_term_to_add_eV": {"r²SCAN+rVV10": 0.08}}], "rate_constants": {"about": "log₁₀ of rates in s⁻¹ over one saddle at one site, by harmonic transition-state theory. Each takes its method's energies, and r²SCAN+rVV10's quantum vibrations of the atoms that the zero-point terms cover, with those under 50 cm⁻¹ raised to that. The spread is that of the methods with dispersion. It isn't the whole error, since tunnelling, other paths, anharmonic motion and the other atoms' entropy are left out. None is given where a barrier is too low for the theory, or from a molecule that the method binds by under 3kT. They haven't been checked against measurements, and aren't rates of growth or etching.", "tables": [{"of": "From the adsorbed complex over the saddle. The molecule can desorb instead, so this doesn't rank gases by how readily they react.", "rates": [{"celsius": 400, "log10_per_second": {"r²SCAN+rVV10": 11.5, "CCSD(T) on a cluster": 10.3, "HSE06-D3(BJ)": 11.2, "rev-vdW-DF2": 11.4, "RPBE": 11.7, "ωB97M-V on a cluster": 9.9}, "spread_in_decades": 1.6}, {"celsius": 600, "log10_per_second": {"r²SCAN+rVV10": 11.8, "CCSD(T) on a cluster": 10.9, "HSE06-D3(BJ)": 11.6, "rev-vdW-DF2": 11.7, "RPBE": 12.0, "ωB97M-V on a cluster": 10.5}, "spread_in_decades": 1.3}, {"celsius": 800, "log10_per_second": {"r²SCAN+rVV10": 12.0, "CCSD(T) on a cluster": 11.2, "HSE06-D3(BJ)": 11.8, "rev-vdW-DF2": 11.9, "RPBE": 12.1, "ωB97M-V on a cluster": 10.9}, "spread_in_decades": 1.1}, {"celsius": 1000, "log10_per_second": {"r²SCAN+rVV10": 12.1, "CCSD(T) on a cluster": 11.5, "HSE06-D3(BJ)": 12.0, "rev-vdW-DF2": 12.0, "RPBE": 12.2, "ωB97M-V on a cluster": 11.2}, "spread_in_decades": 0.9}]}, {"of": "Backwards from the path's end over the saddle.", "rates": [{"celsius": 400, "log10_per_second": {"r²SCAN+rVV10": -0.7, "CCSD(T) on a cluster": -2.0, "HSE06-D3(BJ)": -0.3, "rev-vdW-DF2": 0.7, "RPBE": 0.7, "ωB97M-V on a cluster": -2.3}, "spread_in_decades": 3.0}, {"celsius": 600, "log10_per_second": {"r²SCAN+rVV10": 2.4, "CCSD(T) on a cluster": 1.4, "HSE06-D3(BJ)": 2.7, "rev-vdW-DF2": 3.5, "RPBE": 3.5, "ωB97M-V on a cluster": 1.2}, "spread_in_decades": 2.3}, {"celsius": 800, "log10_per_second": {"r²SCAN+rVV10": 4.4, "CCSD(T) on a cluster": 3.6, "HSE06-D3(BJ)": 4.6, "rev-vdW-DF2": 5.2, "RPBE": 5.2, "ωB97M-V on a cluster": 3.4}, "spread_in_decades": 1.8}, {"celsius": 1000, "log10_per_second": {"r²SCAN+rVV10": 5.7, "CCSD(T) on a cluster": 5.0, "HSE06-D3(BJ)": 5.9, "rev-vdW-DF2": 6.4, "RPBE": 6.4, "ωB97M-V on a cluster": 4.9}, "spread_in_decades": 1.5}]}]}, "notes": ["In the potential, 1 of the 14 paths that were found reached the product with no saddle.", "HSE06-D3(BJ)'s values, and those on a cluster that build on them, are less sure, since the program warned of the surface before the step (dispersion reference change)."], "states": {"about": "All of these are r²SCAN+rVV10's, unless a key names another method. An atom's number is its place in the cell, and a bonded neighbour is any atom within about 1.3 times the sum of the covalent radii, which at a saddle can be a mere contact. Energies count from the surface before the step, with any arriving gas far away. An imaginary wavenumber is from DFT's curvature along a direction that the optimiser's model gave, so its size is a lower limit. Stiff vibrations are the harmonic ones above 1300 cm⁻¹, of the atoms around the reacting bonds alone. Bader's charges are left out where their basins were doubtful, and on a slab with covalent bonds between like atoms, where their signs can mislead. Löwdin's are on another scale, and are too positive by the electrons that their orbitals miss, as their mean shows. A slab's gap and edges are those of the whole thin slab at its k-points, surface states and underside included, so they aren't the material's own. Those points omit Γ, so they can overstate even the slab's gap, and serve only to compare states. Where a molecule has no bound empty level, its LUMO is a state of its box. The dipole is the whole cell's, and is positive where its positive end is on top.", "in_order": [{"state": "the surface before the step", "is": "a minimum", "bonded_neighbours_Å": {"Si11": "Si12 2.30, Si27 2.38, Si23 2.38", "Si12": "Si11 2.30, Si28 2.33, Si24 2.33"}, "loewdin_charges_e": {"Si11": -0.08, "Si12": 0.24, "mean of all atoms": 0.04}, "gap_eV": {"r²SCAN+rVV10": 1.18, "HSE06-D3(BJ)": 1.57}, "band_edges_from_the_vacuum_eV": {"r²SCAN+rVV10": {"highest_filled": -6.08, "lowest_empty": -4.9}, "HSE06-D3(BJ)": {"highest_filled": -6.34, "lowest_empty": -4.77}}, "dipole_e_Å": -1.12}, {"state": "the arriving gas", "is": "a molecule of H₂S", "lengths_Å": {"S159–H160": 1.34}, "stiff_vibrations_per_cm": [2704, 2718], "bonded_neighbours_Å": {"S159": "H160 1.34, H161 1.34", "H160": "S159 1.34"}, "loewdin_charges_e": {"S159": -0.18, "H160": 0.17, "mean of all atoms": 0.05}, "homo_lumo_gap_eV": {"r²SCAN+rVV10": 6.17, "HSE06-D3(BJ)": 6.45}}, {"state": "the adsorbed complex", "is": "a minimum off the path, the lowest that was found with the gas whole, which may lie at another site", "energy_eV": -1.17, "lengths_Å": {"S159–H160": 1.36, "S159–Si12": 2.35, "H161–Cl158": 2.43}, "stiff_vibrations_per_cm": [2479, 2490], "bonded_neighbours_Å": {"Si12": "S159 2.35, Si28 2.36, Si24 2.36, Si11 2.40", "Cl158": "Si16 2.10", "S159": "H161 1.36, H160 1.36, Si12 2.35", "H160": "S159 1.36", "H161": "S159 1.36"}, "loewdin_charges_e": {"Si12": 0.2, "Cl158": -0.22, "S159": 0.18, "H160": 0.17, "H161": 0.18, "mean of all atoms": 0.04}, "gap_eV": {"r²SCAN+rVV10": 1.39, "HSE06-D3(BJ)": 1.79}, "dipole_e_Å": -0.81, "other_bonds_since_the_reactants": "Si12–S159 formed"}, {"state": "the path's start", "is": "a minimum", "energy_eV": -1.12, "lengths_Å": {"S159–Si11": 2.37, "H160–Si12": 3.3, "S159–H160": 1.35}}, {"state": "the saddle", "is": "a saddle", "energy_eV": -0.94, "lengths_Å": {"S159–Si11": 2.31, "H160–Si12": 2.09, "S159–H160": 1.52}, "angles_deg": {"H160–S159–Si11": 74, "S159–H160–Si12": 132}, "imaginary_wavenumber_per_cm": 539, "stiff_vibrations_per_cm": [2550], "bonded_neighbours_Å": {"Si11": "S159 2.31, Si27 2.34, Si23 2.34, Si12 2.40", "Si12": "Si24 2.38, Si28 2.38, Si11 2.40", "S159": "H161 1.36, H160 1.52, Si11 2.31", "H160": "S159 1.52"}, "loewdin_charges_e": {"Si11": 0.22, "Si12": -0.16, "S159": 0.08, "H160": 0.12, "mean of all atoms": 0.04}, "gap_eV": {"r²SCAN+rVV10": 1.57, "HSE06-D3(BJ)": 1.97}, "dipole_e_Å": -0.88}, {"state": "the path's end", "is": "a minimum", "energy_eV": -2.81, "lengths_Å": {"S159–Si11": 2.14, "H160–Si12": 1.49, "S159–H160": 3.91}, "stiff_vibrations_per_cm": [2190, 2634], "bonded_neighbours_Å": {"Si11": "S159 2.14, Si23 2.36, Si27 2.36, Si12 2.42", "Si12": "H160 1.49, Si28 2.36, Si24 2.36, Si11 2.42", "S159": "H161 1.35, Si11 2.14", "H160": "Si12 1.49"}, "loewdin_charges_e": {"Si11": 0.28, "Si12": 0.15, "S159": -0.19, "H160": -0.02, "mean of all atoms": 0.04}, "gap_eV": {"r²SCAN+rVV10": 1.83, "HSE06-D3(BJ)": 2.3}, "dipole_e_Å": -1.08}]}, "structures": {"about": "Positions in Å of the reacting groups and the atoms that hold them, with the vacuum along +z. The slab is periodic in its plane, so two bonded atoms may be printed a cell apart. The minima and saddles are r²SCAN+rVV10's.", "the path's start": "Si11 8.65 7.68 14.81; Si12 11.00 7.69 15.31; Si23 7.81 5.76 13.73; Si24 11.42 5.87 13.81; Si27 7.80 9.60 13.74; Si28 11.42 9.50 13.81; S159 7.57 7.66 16.93; H160 8.67 7.26 17.61; H161 7.78 8.98 17.20", "the saddle": "Si11 8.54 7.69 14.81; Si12 10.91 7.68 15.21; Si23 7.78 5.75 13.75; Si24 11.43 5.84 13.80; Si27 7.78 9.62 13.74; Si28 11.43 9.53 13.80; S159 8.19 7.66 17.10; H160 9.70 7.65 16.91; H161 8.18 9.01 17.22", "the path's end": "Si11 8.40 7.69 15.01; Si12 10.82 7.69 15.01; Si23 7.80 5.78 13.76; Si24 11.43 5.78 13.77; Si27 7.79 9.59 13.76; Si28 11.43 9.59 13.77; S159 7.49 7.57 16.95; H160 11.36 7.69 16.40; H161 7.50 8.90 17.16"}, "run_times": ["relaxations with the learned potential PET-MAD and D3(BJ) (158 atoms): 107 s on 8 vCPUs (AMD EPYC).", "search for the step's paths with the learned potential PET-MAD and D3(BJ) (161 atoms): 2,626 s on 16 vCPUs (AMD EPYC).", "r²SCAN+rVV10 relaxation in our DFT code, with the learned potential PET-MAD choosing the steps, 4 runs (158 to 161 atoms): 70 to 257 s each on 16 vCPUs (AMD EPYC, AMD EPYC 9755, Intel Xeon 6975P-C, Intel Xeon Platinum 8259CL).", "r²SCAN+rVV10 single point in our DFT code, with a search for lower electronic states, 7 runs (158 to 161 atoms): 95 to 355 s each on 16 vCPUs (AMD EPYC, Intel Xeon).", "r²SCAN+rVV10 relaxation of a molecule in our DFT code, with the learned potential PET-MAD choosing the steps (3 atoms): 16 s on 8 vCPUs (AMD EPYC).", "r²SCAN+rVV10 single point of a molecule in our DFT code, with a search for lower electronic states (3 atoms): 17 s on 8 vCPUs (AMD EPYC).", "r²SCAN+rVV10 search for saddles and their ends in our DFT code, with the learned potential PET-MAD choosing the steps (161 atoms): 1,840 s on 16 vCPUs (Intel Xeon 6975P-C).", "rev-vdW-DF2 single point of a molecule in our DFT code, with a search for lower electronic states (3 atoms): 11 s on 8 vCPUs (AMD EPYC).", "RPBE single point of a molecule in our DFT code, with a search for lower electronic states (3 atoms): 8 s on 8 vCPUs (AMD EPYC).", "HSE06-D3(BJ) single point of a molecule in our DFT code, with a search for lower electronic states (3 atoms): 14 s on 8 vCPUs (AMD EPYC).", "rev-vdW-DF2 single point in our DFT code, with a search for lower electronic states (158 atoms): 65 s on 16 vCPUs (AMD EPYC).", "RPBE single point in our DFT code, with a search for lower electronic states (158 atoms): 47 s on 16 vCPUs (AMD EPYC).", "HSE06-D3(BJ) single point in our DFT code, with a search for lower electronic states (158 atoms): 24 s on one H200.", "rev-vdW-DF2 single points on 3 structures in our DFT code, with a search for lower electronic states (161 atoms): 210 s on 16 vCPUs (AMD EPYC).", "RPBE single points on 3 structures in our DFT code, with a search for lower electronic states (161 atoms): 172 s on 16 vCPUs (AMD EPYC).", "HSE06-D3(BJ) single points on 3 structures in our DFT code, with a search for lower electronic states (161 atoms): 2,114 s on 16 vCPUs (AMD EPYC).", "r²SCAN+rVV10 force constants by finite differences in our DFT code, 4 runs (158 to 161 atoms): 464 to 945 s each on 16 vCPUs (AMD EPYC, Intel Xeon).", "r²SCAN+rVV10 force constants by finite differences in our DFT code (3 atoms): 31 s on 8 vCPUs (AMD EPYC).", "single points of a molecule or a capped cluster in HSE06-D3(BJ), ωB97M-V, r²SCAN+rVV10, in a triple-zeta basis, in our DFT code, 5 runs (3 to 24 atoms): 4 to 31 s each on 8 vCPUs (AMD EPYC).", "CCSD(T) of a molecule or a capped cluster in a triple-zeta basis, with MP2 in a quadruple-zeta one, in our DFT code, 4 runs (21 to 24 atoms): 105 to 237 s each on 32 vCPUs (AMD EPYC, AMD EPYC 9755).", "CCSD(T) of a molecule or a capped cluster in a triple-zeta basis, with MP2 in a quadruple-zeta one, in our DFT code (3 atoms): 5 s on 8 vCPUs (AMD EPYC)."]}